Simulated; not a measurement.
{"formula": "YAgMgF6", "space_group": "P4_2nm", "property": "point defect", "of": {"defect": "Y on Mg's site"}, "method": {"name": "r²SCAN supercell at one k-point, searched from several starting structures in PBEsol, corrected for its size, and set against HSE06's band edges", "program": "VASP 6.6.1, with our DFT code for the band edges and the permittivity, and pydefect 0.10.1 for the correction"}, "notes": ["Charges from +1 to −1 were calculated, in a supercell of 72 atoms whose images lie 10.2 Å apart. There, at one mean-value k-point, away from Γ, VASP relaxed eleven defect structures with PBEsol, and then, with r²SCAN, the best at each charge that the defect held. A relaxation stops, often at its first step in the second functional, once it is predicted to gain under 4 meV more in the first or 8 meV in the second, and that gain is counted. One that runs out of steps may have up to 50 meV left. The size correction (after Kumagai and Oba) uses a static permittivity of 6.0 to 7.1 by axis.", "This Y has its usual valence at a charge of +1, so at −1 the last electrons may be trapped on the host's atoms beside it. Only the nearest neighbours are listed, so longer bonds may be left out. Where Y has a partly filled d shell, its levels are less sure, since r²SCAN misplaces such a shell. HSE06 often makes so wide a gap too narrow, by a few tenths of an eV or, in the widest, by over 2 eV, so levels may lie further from one edge or both than is given, and one just inside the true gap may be missed. The edges' error also passes into the formation energies of charged states, and of those with a shallow or localised carrier.", "The remaining notes are on the crystal's structure and ground state.", "r²SCAN puts Cu's and Ag's filled d levels too high, so such a compound's gap is typically 1 to 2 eV too narrow, and can close."], "caution": "Some of these results are doubtful; see the notes after them.", "values": {"host_band_gap_eV": 4.93, "stable_charges": [1, -1], "transition_levels": [{"charges": "+1/-1", "above_valence_band_eV": 3.5, "below_conduction_band_eV": 1.42}], "formation_energy_with_fermi_level_at_valence_band_top_eV": {"+1": -0.27, "0": 3.58, "-1": 6.74}, "formation_energy_with_fermi_level_in_mid_gap_eV": 2.19, "growth_for_these_energies": {"favours_the_defect": "most", "chemical_potentials_from_elements_at_0_K_eV": {"Y": -11.34, "Mg": -7.1}, "in_equilibrium_with": ["the phases into which the crystal would decompose, in its place", "solid MgF₂ from the Materials Project", "solid YAgF₄ (structure by analogy)", "solid Ag₂F from the Materials Project", "solid YF₃ from the Materials Project"]}, "opposite_growth": {"chemical_potentials_from_elements_at_0_K_eV": {"Y": -13.1, "Mg": -8.28}, "in_equilibrium_with": ["the phases into which the crystal would decompose, in its place", "solid MgF₂ from the Materials Project", "solid YAgF₄ (structure by analogy)", "solid AgF₂ from the Materials Project"], "adds_to_formation_energy_eV": 0.59}, "capture_of_a_carrier": {"charge_before": -1, "captures": "hole", "zero_phonon_line_eV": 3.16, "relaxation_energy_eV": 1.38, "mean_phonon_energy_meV": 35, "huang_rhys_factor": 39.3, "classical_barrier_to_nonradiative_capture_eV": 0.57, "emission_peak_if_radiative_eV": 1.78, "emission_width_at_300_K_eV": 0.67}}, "structure": {"cell": {"a": 5.111, "c": 10.054}, "sites": [["Ag", "2a", 0, 0, 0], ["Y", "2a", 0, 0, 0.3283], ["Mg", "2a", 0, 0, 0.6669], ["F", "4c", 0.1736, 0.1736, 0.5092], ["F", "4c", 0.2011, 0.2011, 0.8031], ["F", "4c", 0.2267, 0.2267, 0.1856]], "relaxed_in": "r²SCAN", "starting_structure": "a calculated one from the Alexandria database"}, "ground_state": {"method": "r²SCAN", "program": "our DFT code", "energy_above_hull_meV_per_atom": 92, "magnetic_order": "none"}, "notes_on_the_results": {"notes": ["Aligned by the mean electrostatic potential, HSE06's valence-band top lies 1.09 eV below r²SCAN's, and its conduction-band bottom 0.52 eV above r²SCAN's, whose gap is 3.31 eV with the supercell's settings. Unless it is said below, a deep level stays put while those edges move, so its depth changes by that edge's shift.", "The level (+1/−1) takes more than one electron at once (negative U), and there the charge 0 lies 0.35 eV higher.", "At a charge of +1, it has 6 F at 2.15 to 2.18 Å, where Mg had 6 F at 1.98 to 2.02 Å. At a charge of −1, it has 6 F at 2.15 to 2.24 Å, where Mg had 6 F at 1.98 to 2.02 Å, and one Ag atom has moved 2.0 Å off its site.", "These energies put the crystal 92 meV per atom above its competing phases of other formulas, so it is taken as level with them, which narrows the chemical potentials' range or fixes them.", "At a charge of −1 the defect can capture a hole from the valence-band top, which frees 3.16 eV. The atoms then move, by 5.8 amu^½ Å in mass-weighted distance, and give 1.38 eV to phonons, so the emission peaks at 1.78 eV. Of that relaxation, 0.48 eV is the correction for the cell's size, mostly for the ions' polarisation beyond it. The motion and its forces are only those within the cell. By the forces that set off that motion, the phonons' mean energy is 35 meV, and so the Huang–Rhys factor is 39. That makes the band 0.52 eV wide at half its height in the cold, and 0.67 eV at 300 K. The two states' parabolas cross 0.57 eV up, which is the classical barrier to capture without light. Any error in HSE06's gap passes into these energies. This capture is at the level (0/−1), 3.16 eV above the valence-band top and 1.77 eV below the conduction-band bottom. That isn't among the levels above, since the state at a charge of 0 misses being stable by 0.35 eV where it comes nearest. In that state, with one unpaired electron and 56% of the atoms' spin on two Ag, it has 6 F at 2.14 to 2.23 Å, where Mg had 6 F at 1.98 to 2.02 Å, and one Ag atom has moved 2.0 Å off its site. Stiff modes rule the phonons' mean energy, so the Huang–Rhys factor is a lower bound. The hole is taken from its band's edge, though by this method it first traps itself in this crystal, by 1.68 eV, which would lower the zero-phonon line by as much. In our tests in GaN, this method's emission peaks were 0.15 to 0.9 eV too low.", "At a charge of −1 the extra electrons spread widely from each of the search's usual starting structures that settled in PBEsol, whose conduction band lies too low. So four distorted starting structures were relaxed again at a k-point where that band lies 0.62 eV higher. The lowest structure that kept those electrons localised was relaxed in r²SCAN at the usual k-point, and kept them there too.", "F₂ is taken as no richer than at 1000 K and 1 bar, and all else is at 0 K. With the Fermi level less than 0.27 eV above the valence-band top its energy is below zero, so it would form until it had pushed the Fermi level back. No growth is in equilibrium with so unstable a crystal. Its own atoms' chemical potentials are on average 0.09 eV higher than those that are used, and one element's may be many times that, which would shift the formation energies, but not the levels."], "on_the_method": {"known_error": "This sort of defect wasn't checked systematically, but donors' levels deeper than 0.1 eV were 0.4 eV from measured ones on average, and anion vacancies' 0.6 eV; formation energies were 0.5 eV off for Schottky and Frenkel pairs, nearly all in halides, and a like calculation of neutral oxygen vacancies was 0.8 eV off."}}, "run_times": {"this_property": ["Our DFT code, r²SCAN single point (18 atoms, 75 k-points): 9 s on 4 vCPUs (Intel Xeon).", "Our DFT code, HSE06 single point with band energies (18 atoms, 18 k-points, bands at 1 k-point): 32 s on 16 vCPUs (AMD EPYC).", "Our DFT code, r²SCAN single point with band energies (18 atoms, 64 k-points, bands at 4 k-points): 12 s on 4 vCPUs (Intel Xeon).", "Our DFT code, r²SCAN DFPT Γ-point phonons, permittivity and Born charges with their ground state (18 atoms, 75 k-points, further k-points of its own for the field's response): 54 s on 16 vCPUs (AMD EPYC).", "pydefect, finite-size charge corrections, 12 runs: 2 to 3 s each on 4 vCPUs (AMD EPYC), summing to 34 s.", "Its runs, timed or not, include those on the perfect crystal, and any on an element, but not those behind its hull of competing phases."]}}